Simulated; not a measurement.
{"formula": "Sc2RuAl3", "space_group": "P6_3/mmc", "property": "dilute substitutional solute", "of": {"solute": "Pt"}, "method": {"name": "r²SCAN supercell, relaxed in a fixed cell and corrected for its strain", "program": "dft", "known_error": "In pure non-magnetic metals, plain r²SCAN missed 22 measured heats of solution by 0.13 eV on average and up to 0.5, 32 changes of volume by 0.6 Å³ and up to 3.8, with transition metals' the worst, and 18 bindings with a vacancy by 0.07 eV and up to 0.2, and all three heats at saturation were 0.3 to 0.7 eV too high; no compound was checked; no magnet was checked in this functional."}, "notes": ["One atom of Pt took the place of one of Ru or Al or Sc in a ferromagnetic supercell of 48 atoms that repeats every 10.0 Å, and the atoms were relaxed in the fixed cell. Each of three unlike sites was calculated."], "caution": "The crystal's structure or ground state is in some doubt; see the notes after the results.", "structure": {"cell": {"a": 5.281, "c": 8.528}, "sites": [["Sc", "4f", "1/3", "2/3", 0.0546], ["Ru", "2a", 0, 0, 0], ["Al", "6h", 0.8353, 0.6706, 0.25]], "relaxed_in": "r²SCAN", "starting_structure": "a calculated one from the Materials Project"}, "values": {"replaces": "Ru", "heat_of_solution_from_its_element_eV": -3.02, "chemical_potential_of_the_replaced_atom_for_that_heat_from_its_element_eV": -1.65, "heat_of_solution_at_saturation_eV": -0.19, "change_of_volume_Å3_per_solute_atom": 0.3}, "ground_state": {"method": "r²SCAN", "program": "dft", "energy_above_hull_meV_per_atom": 0, "magnetic_order": "ferromagnetic", "kind_of_order_is_decided_in_this_method": false}, "notes_on_the_results": {"notes": ["Its heat of solution on Ru is −3.02 eV, counted from fcc Pt (space group Fm-3m), so dissolving it gives off heat. That is for the growth of the host that favours the solute most, with a chemical potential, counted from the element at 0 K, of −1.65 eV for Ru, in equilibrium with solid ScAl₂ from the Materials Project and solid ScAl from the Materials Project. The heat would be −2.13 eV on Al and −0.68 eV on Sc, in the growth that favours each. So those differences needn't be site preferences. The Pt prefers the site of Ru to that of Al by 1.09 eV where the host is grown poorest in Ru or Sc, and the site of Ru to that of Al by 0.24 eV where it is poorest in Al. At saturation the heat on Ru is −0.19 eV, with chemical potentials, counted from the elements at 0 K, of −2.56 eV for Pt and −1.38 eV for Ru, in equilibrium with solid Sc₂PtAl₃ from OQMD. That heat depends on how stable solid Sc₂PtAl₃ really is, for which only a predicted structure was used. With little or no cost even then, it may dissolve far beyond the dilute limit, or form a compound that isn't listed.", "With the Pt on Ru, relaxing moves the nearest atoms: 6 Al by 0.02 Å outwards; 6 Sc by 0.04 Å outwards. The Pt stays on the site, and as nearest neighbours has 6 Al at 2.63 Å and 6 Sc at 3.12 Å. By the cell's stress and the host's bulk modulus, each atom of Pt would swell the crystal by 0.3 Å³, or 2% of a mean atom's volume. The Pt has next to no moment. It changes the crystal's net moment by −1.73 μB.", "On Al the Pt would change the volume by −2.4 Å³, and has 4 Al at 2.53 to 2.63 Å, 2 Ru at 2.82 Å and 6 Sc at 2.92 to 3.08 Å. On Sc it would change the volume by −8.7 Å³, and has 4 Sc at 2.76 to 3.22 Å, 9 Al at 2.88 to 3.43 Å and 3 Ru at 3.21 Å.", "No site between the atoms was calculated. Each cell was relaxed again after the Pt had been pushed 0.3 Å off its place, so that no symmetry could hold it. That gained no more than 0.02 eV. A lower form may still have been missed. Zero-point motion and the entropy of vibrations are left out.", "The remaining notes are on the crystal's structure and ground state.", "The magnetic order is undecided, since the lowest states are too close to rank with confidence. DFT often gives a metal weak moments that the real one lacks, so this one's may not be real."]}, "run_times": {"this_property": ["Choice of a supercell: 2 s on 16 vCPUs (AMD EPYC).", "r²SCAN single point, 12 runs (spin-polarised): from 37 s (12 atoms, 864 k-points) to 7.9 min (48 atoms, 6×6×6 k-mesh) on 16 vCPUs, summing to 36 min.", "r²SCAN relaxation in a fixed cell, 10 runs (48 atoms, 3×3×3 k-mesh, spin-polarised): from 51 s (4 steps) to 14 min (5 steps) on 16 vCPUs (AMD EPYC), summing to 37 min.", "Together these used 20 vCPU-hours.", "Its runs, timed or not, include those on the perfect crystal, but not any shared ones behind its elements' energies and its competing phases."]}}